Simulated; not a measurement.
{"material": "amorphous SiO₂/largely crystalline HfO₂ with an oxide layer of 75% Ta and 25% Cs", "family": "dipole layers between amorphous silica and largely crystalline hafnia", "design": {"dopant": "Ta", "codopant": "Cs", "share": 25}, "added_cations_1e14_per_cm2": {"Cs": 1.81, "Ta": 5.44}, "method": "Learned potentials made this structure. NEP89 quenched the two films, and PET-MAD relaxed them, and then, with every mass set to 25 u, melted the middle of the stack at 5000 K, held it at 3200 K for 4.5 ps, cooled it to 1400 K in 9 ps and then to 100 K, and relaxed it. r²SCAN at 500 eV (PAW, Γ point, dipole correction) then relaxed it for up to 12 steps, towards 0.12 eV/Å. Atoms tagged 0 stayed where the potentials put them, and those tagged 2 moved as one body. The undoped stacks' and crystalline oxides' values were calculated beforehand in the DFT code, with the same PAW files. A threshold shift is the vacuum step of a blank, which is the same stack with a layer of HfO₂, less this stack's.", "check_against_measurements": "This method missed its check: for six elements, differences between mean shifts were 0.32 V off, where 0.25 was allowed and predicting no change gives 0.44. That supports a large change's direction, and not its size. The other quantities are unchecked. No measured shift was compared for Cs.", "limits": "There is no silicon channel, gate metal or fixed charge, and the layer was put at the interface by hand. The potentials have no explicit long-range electrostatics. PET-MAD's energies favour large dipoles more than r²SCAN's do, so it probably exaggerates differences between layers. The slab's free faces can set its gap. The melt's height is fixed by an assumed volume for each oxide, which the added thickness mostly repeats.", "note": "This is one small glass. Its step scatters from glass to glass by 0.6 to 1.2 V, depending on the layer, so only the mean of many is a prediction. A state's shares are as the DFT code divides it among the atoms, and another division would give other shares.", "zero_of_the_shifts": "The blank only adds HfO₂ to HfO₂, which should shift nothing, yet its vacuum step lies 0.26 ± 0.05 V from that of the stack with no layer, for an unknown cause. So the zero of these shifts is unsure by about that much, and those from the blank were mostly more negative than the measured ones.", "threshold_shift_of_all_cells_V": {"mean": -0.837, "standard_error": 0.093, "cells": 128, "mean_from_the_stack_with_no_layer": -0.572}, "r2SCAN": {"vacuum_step_hafnia_less_silica_eV": -0.1, "slab_gap_eV": 3.529, "highest_filled_state_shares": {"O": 0.94, "Si": 0.0, "Hf": 0.05, "Ta": 0.0, "Cs": 0.0}, "lowest_empty_state_shares": {"O": 0.33, "Si": 0.0, "Hf": 0.04, "Ta": 0.62, "Cs": 0.0}, "threshold_shift_V": -1.741, "largest_force_left_eV_per_angstrom": 0.118, "dopants": {"Cs": {"effective_coordination_number": 6.94, "oxygen_bond_angstrom": 3.207, "share_of_its_oxygens_on_Si": 0.41, "share_of_its_oxygens_on_Hf": 0.53}, "Ta": {"effective_coordination_number": 5.41, "oxygen_bond_angstrom": 1.963, "share_of_its_oxygens_on_Si": 0.27, "share_of_its_oxygens_on_Hf": 0.54}}, "Si_O_Si_bridges": 44, "oxygens_on_one_Si": 8, "O_O_bonds": 0}, "structure_from_the_learned_potentials": {"cell_angstrom": [10.5, 10.5, 30.0], "elements": "O Si O Si O O Si Si O Si O Si O O O O Si O O O O Si Si O O O Si O O O O O Si O O O O Si O O O O Si O O Si Si Si O O O Si O O Si O O O O O O Si Si O O O O O Si Si Si Si O Hf O O Hf O O O Hf Hf O O O Hf O Hf O Hf O O Hf O O O O Hf O O O O O Hf Hf O O Hf Hf O O Hf Hf O Hf O O Hf O O O O O O O O Hf O Hf O Hf O O O O O O Hf O O O Hf Hf Hf O Ta Ta O O O Ta O Cs Cs O O Ta O O O Ta O O O O O O Ta", "tags": "001110000111110001010111100110010101011101101011111100110110000000000011112222222112121111212222121111112121222222222121111222211122121211112111111111111111111111111111", "positions_angstrom": [[10.264, 2.8, 5.417], [2.263, 7.018, 6.962], [4.626, 5.219, 12.799], [8.503, 2.941, 14.05], [3.976, 8.314, 10.459], [3.798, 2.827, 8.206], [10.419, 5.594, 7.457], [8.931, 3.667, 5.926], [3.517, 6.931, 5.958], [4.56, 9.311, 11.588], [4.541, 1.204, 9.93], [3.664, 2.516, 9.778], [7.096, 6.81, 12.315], [5.939, 9.878, 10.917], [2.628, 7.058, 8.542], [5.298, 7.05, 7.782], [6.586, 6.3, 8.374], [10.004, 2.418, 14.362], [7.691, 7.498, 8.44], [8.83, 6.432, 10.505], [1.378, 5.684, 6.778], [0.497, 1.127, 14.271], [6.515, 7.899, 13.402], [7.533, 4.236, 11.182], [0.767, 0.054, 11.003], [4.754, 1.205, 6.265], [3.985, 2.627, 6.602], [7.017, 1.63, 10.148], [1.543, 1.348, 13.059], [5.816, 10.239, 8.236], [1.142, 0.468, 6.047], [3.312, 5.532, 15.586], [9.658, 3.0, 8.487], [2.1, 3.352, 15.061], [2.437, 2.69, 6.054], [2.478, 4.109, 12.586], [10.167, 6.987, 8.234], [7.395, 5.837, 11.061], [4.206, 3.847, 10.508], [10.106, 10.239, 14.012], [7.506, 3.908, 5.14], [1.33, 8.126, 10.48], [5.938, 0.479, 9.723], [3.308, 9.922, 7.357], [9.268, 2.595, 9.991], [5.055, 7.336, 6.195], [0.535, 9.43, 9.897], [9.053, 7.491, 9.283], [6.26, 5.959, 9.913], [8.236, 2.315, 12.533], [9.48, 8.957, 9.81], [3.583, 4.831, 11.625], [1.452, 8.335, 6.453], [1.031, 9.946, 8.454], [2.721, 7.399, 10.084], [2.32, 2.034, 10.556], [5.306, 8.948, 5.971], [2.795, 6.05, 10.936], [5.082, 8.514, 12.913], [5.923, 6.235, 5.33], [10.247, 4.506, 8.639], [1.723, 9.815, 7.032], [6.281, 4.722, 5.901], [6.855, 5.044, 7.39], [4.933, 3.802, 5.973], [8.547, 2.899, 7.309], [9.44, 5.187, 6.236], [0.447, 2.175, 7.902], [0.943, 2.064, 6.332], [4.836, 10.209, 6.93], [2.045, 0.831, 11.633], [7.973, 2.672, 10.98], [2.495, 4.724, 18.733], [0.431, 0.804, 17.437], [0.582, 6.21, 24.797], [0.577, 8.652, 24.859], [9.332, 2.264, 24.436], [2.328, 6.26, 22.838], [4.078, 6.209, 24.795], [2.329, 1.012, 22.854], [2.328, 7.506, 24.427], [0.65, 3.904, 19.554], [0.461, 5.612, 16.532], [9.328, 8.984, 23.045], [8.215, 6.632, 17.235], [5.831, 2.264, 24.436], [5.678, 7.109, 18.665], [5.911, 0.61, 20.704], [7.658, 10.179, 21.28], [9.291, 6.654, 20.759], [5.826, 6.264, 22.838], [7.397, 2.587, 17.861], [0.581, 4.847, 23.32], [2.329, 3.73, 23.039], [7.58, 8.652, 24.86], [0.58, 3.409, 24.855], [4.077, 10.296, 21.192], [9.329, 7.508, 24.429], [7.309, 2.097, 20.589], [0.438, 7.755, 21.243], [6.58, 10.12, 18.937], [7.718, 5.023, 21.209], [4.573, 1.921, 19.858], [5.567, 6.388, 20.571], [4.079, 10.099, 23.336], [9.449, 5.164, 19.199], [9.332, 6.26, 22.842], [10.383, 7.239, 17.588], [7.58, 10.1, 23.339], [5.831, 3.735, 23.041], [7.58, 0.967, 24.813], [2.33, 2.262, 24.437], [0.579, 10.099, 23.337], [9.333, 3.73, 23.037], [7.583, 4.846, 23.318], [0.583, 0.965, 24.813], [4.077, 8.65, 24.857], [9.201, 0.881, 20.753], [4.08, 0.964, 24.812], [4.034, 4.844, 21.064], [0.72, 5.173, 21.128], [9.29, 7.96, 19.134], [6.615, 4.692, 16.31], [5.83, 8.988, 23.049], [7.583, 3.409, 24.851], [5.83, 1.016, 22.854], [5.828, 7.506, 24.427], [7.357, 2.448, 15.041], [7.318, 8.115, 18.574], [0.566, 0.166, 21.157], [4.079, 4.846, 23.32], [2.328, 8.985, 23.046], [3.932, 7.476, 20.733], [9.33, 1.011, 22.856], [7.354, 7.468, 20.588], [7.578, 6.212, 24.791], [9.683, 2.765, 20.219], [2.402, 0.794, 20.562], [2.233, 2.762, 20.283], [1.451, 7.163, 18.769], [4.079, 3.407, 24.853], [7.815, 3.79, 19.634], [1.934, 4.402, 16.721], [2.046, 6.827, 20.703], [9.202, 0.523, 18.727], [5.891, 2.885, 16.323], [8.965, 9.288, 15.21], [9.128, 7.381, 14.979], [6.365, 6.968, 14.756], [3.354, 10.365, 11.923], [3.546, 4.258, 14.246], [4.359, 3.357, 17.497], [3.708, 8.715, 17.008], [0.293, 6.143, 12.908], [7.528, 9.092, 13.85], [1.865, 0.288, 18.698], [7.558, 0.633, 17.494], [1.261, 0.839, 15.662], [8.512, 4.607, 14.284], [10.442, 9.005, 16.631], [7.762, 5.948, 15.516], [7.574, 9.218, 16.742], [9.004, 0.638, 16.223], [4.823, 2.992, 14.742], [5.864, 0.976, 16.654], [5.853, 4.492, 19.416], [0.746, 2.854, 17.707], [4.054, 3.69, 19.458]]}, "structure_after_r2SCAN": {"cell_angstrom": [10.5, 10.5, 30.0], "elements": "O Si O Si O O Si Si O Si O Si O O O O Si O O O O Si Si O O O Si O O O O O Si O O O O Si O O O O Si O O Si Si Si O O O Si O O Si O O O O O O Si Si O O O O O Si Si Si Si O Hf O O Hf O O O Hf Hf O O O Hf O Hf O Hf O O Hf O O O O Hf O O O O O Hf Hf O O Hf Hf O O Hf Hf O Hf O O Hf O O O O O O O O Hf O Hf O Hf O O O O O O Hf O O O Hf Hf Hf O Ta Ta O O O Ta O Cs Cs O O Ta O O O Ta O O O O O O Ta", "tags": "001110000111110001010111100110010101011101101011111100110110000000000011112222222112121111212222121111112121222222222121111222211122121211112111111111111111111111111111", "positions_angstrom": [[10.264, 2.8, 5.417], [2.263, 7.018, 6.962], [4.416, 5.101, 12.91], [8.502, 2.524, 14.033], [4.012, 8.033, 10.519], [3.798, 2.827, 8.206], [10.419, 5.594, 7.457], [8.931, 3.667, 5.926], [3.517, 6.931, 5.958], [4.582, 9.101, 11.585], [4.669, 1.26, 9.986], [3.681, 2.478, 9.79], [7.054, 6.517, 12.32], [5.906, 9.728, 10.876], [2.628, 7.058, 8.542], [5.298, 7.05, 7.782], [6.586, 6.3, 8.374], [9.96, 1.919, 14.367], [7.691, 7.498, 8.44], [8.801, 6.338, 10.465], [1.378, 5.684, 6.778], [0.496, 0.664, 14.257], [6.459, 7.559, 13.435], [7.542, 4.061, 11.117], [0.744, 0.003, 10.978], [4.754, 1.205, 6.265], [3.985, 2.627, 6.602], [7.16, 1.417, 10.104], [1.584, 1.013, 13.104], [5.816, 10.239, 8.236], [1.142, 0.468, 6.047], [3.147, 5.067, 15.723], [9.658, 3.0, 8.487], [2.015, 2.919, 15.012], [2.437, 2.69, 6.054], [2.349, 3.88, 12.602], [10.167, 6.987, 8.234], [7.394, 5.66, 11.012], [4.13, 3.827, 10.541], [10.148, 9.752, 13.968], [7.506, 3.908, 5.14], [1.327, 8.083, 10.467], [5.965, 0.386, 9.744], [3.308, 9.922, 7.357], [9.335, 2.543, 9.98], [5.055, 7.336, 6.195], [0.528, 9.379, 9.882], [9.044, 7.45, 9.294], [6.265, 5.854, 9.878], [8.295, 2.084, 12.46], [9.472, 8.908, 9.822], [3.421, 4.708, 11.698], [1.452, 8.335, 6.453], [1.031, 9.946, 8.454], [2.673, 7.264, 10.114], [2.377, 1.891, 10.574], [5.306, 8.948, 5.971], [2.604, 5.897, 10.953], [5.094, 8.298, 12.913], [5.923, 6.235, 5.33], [10.247, 4.506, 8.639], [1.723, 9.815, 7.032], [6.281, 4.722, 5.901], [6.855, 5.044, 7.39], [4.933, 3.802, 5.973], [8.547, 2.899, 7.309], [9.44, 5.187, 6.236], [0.447, 2.175, 7.902], [0.943, 2.064, 6.332], [4.836, 10.209, 6.93], [2.074, 0.667, 11.625], [8.03, 2.508, 10.946], [2.343, 4.009, 18.719], [0.334, 0.119, 17.374], [0.444, 5.378, 24.712], [0.438, 7.82, 24.773], [9.193, 1.432, 24.35], [2.189, 5.427, 22.753], [3.939, 5.377, 24.71], [2.19, 0.18, 22.769], [2.189, 6.673, 24.342], [0.487, 3.082, 19.518], [0.227, 5.024, 16.444], [9.19, 8.152, 22.96], [8.133, 6.04, 17.222], [5.692, 1.432, 24.351], [5.62, 6.424, 18.62], [5.761, -0.155, 20.639], [7.506, 9.367, 21.168], [9.218, 5.857, 20.694], [5.687, 5.431, 22.752], [7.278, 1.961, 17.755], [0.442, 4.015, 23.235], [2.19, 2.898, 22.954], [7.441, 7.82, 24.775], [0.441, 2.577, 24.77], [3.935, 9.502, 21.098], [9.19, 6.676, 24.343], [7.17, 1.302, 20.5], [0.387, 6.905, 21.149], [6.403, 9.445, 18.814], [7.545, 4.24, 21.14], [4.431, 1.157, 19.784], [5.495, 5.588, 20.499], [3.94, 9.267, 23.251], [9.303, 4.368, 19.153], [9.193, 5.428, 22.756], [10.303, 6.696, 17.519], [7.442, 9.268, 23.253], [5.692, 2.903, 22.956], [7.442, 0.135, 24.728], [2.191, 1.43, 24.351], [0.44, 9.267, 23.252], [9.194, 2.898, 22.952], [7.444, 4.014, 23.232], [0.444, 0.133, 24.728], [3.939, 7.818, 24.771], [9.064, 0.066, 20.674], [3.942, 0.132, 24.727], [3.895, 4.045, 20.99], [0.571, 4.358, 21.065], [9.232, 7.257, 19.115], [6.53, 4.161, 16.206], [5.692, 8.156, 22.964], [7.444, 2.577, 24.766], [5.691, 0.184, 22.769], [5.69, 6.674, 24.342], [7.296, 1.971, 14.911], [7.236, 7.453, 18.593], [0.428, -0.645, 21.064], [3.94, 4.014, 23.234], [2.19, 8.153, 22.96], [3.83, 6.643, 20.655], [9.191, 0.179, 22.77], [7.277, 6.686, 20.535], [7.439, 5.38, 24.706], [9.539, 1.964, 20.199], [2.265, 0.017, 20.512], [2.094, 1.976, 20.202], [1.369, 6.458, 18.643], [3.94, 2.575, 24.767], [7.688, 3.014, 19.582], [1.701, 3.848, 16.711], [1.976, 5.945, 20.589], [9.079, -0.174, 18.633], [5.832, 2.328, 16.205], [8.955, 8.816, 15.166], [9.078, 6.898, 14.993], [6.296, 6.577, 14.744], [3.373, 10.168, 11.825], [3.435, 3.922, 14.292], [4.311, 2.671, 17.43], [3.654, 8.046, 17.012], [0.167, 5.803, 12.862], [7.518, 8.714, 13.851], [1.747, -0.414, 18.624], [7.414, -0.024, 17.421], [1.239, 0.343, 15.646], [8.509, 4.172, 14.286], [10.439, 8.523, 16.622], [7.67, 5.471, 15.493], [7.582, 8.601, 16.712], [8.884, 0.102, 16.134], [4.74, 2.631, 14.65], [5.833, 0.384, 16.422], [5.724, 3.745, 19.359], [0.587, 2.216, 17.626], [3.918, 2.921, 19.371]]}, "run_times": ["melt and quench of 2 cells with the learned potential PET-MAD, 64 runs (168 atoms): 2,110 to 6,771 s each on 4 vCPUs (AMD EPYC, Intel Xeon).", "r²SCAN relaxation, 128 runs (168 atoms): 144 to 1,174 s each on 16 vCPUs (AMD EPYC, Intel Xeon).", "HSE06 single point, 4 runs (168 atoms): 467 to 1,101 s each on 16 vCPUs (AMD EPYC)."]}